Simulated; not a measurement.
{"formula": "Zr8Cu3Zn", "space_group": "P4/mmm", "property": "optical response and colour of a metal", "method": {"name": "r²SCAN", "program": "dft", "known_error": "In our tests on 21 metals, its reflectance near 633 nm missed the measured one by 4 percentage points in the median, but by 19 to 28 in copper, TiN and AuAl₂, and in an earlier test by 38 in VN."}, "notes": ["The spectrum is that of independent particles, without local fields or spin–orbit coupling. The free electrons' damping isn't calculated, but taken as 0.1 eV. The transitions between bands are smeared by 0.1 eV, and their lifetimes, which would smooth peaks and dips, are left out.", "A reflectance is a flat surface's at normal incidence, and the colour is that of its mirror reflection in daylight. They and ε are means over polarisations. The film is free-standing and has that mean ε, and the sunlight is AM1.5G. The sphere is far smaller than the wavelength, and a value for a range is a mean over photon energy. The dip is the lowest clear local minimum from 390 to 750 nm, and its place is only rough.", "r²SCAN puts the filled d bands of Cu too high, so any transitions from them begin too low, in a true metal by some tenths of an eV.", "The lowest plasmon is taken as the first energy at which ε₁ rises through zero with an ε₂ under 2, or under 5 if that zero is sharp. The strongest peak of energy loss can lie far higher. Over 8 eV ε₁ often grazes zero, so the plasmon can be many eV wide, and another zero could have counted. Its energy hasn't been tested against measurement."], "structure": {"cell": {"a": 3.231, "c": 22.5}, "sites": [["Zr", "2g", 0, 0, 0.1717], ["Zr", "2g", 0, 0, 0.3239], ["Zr", "2h", 0.5, 0.5, 0.076], ["Zr", "2h", 0.5, 0.5, 0.4202], ["Cu", "1a", 0, 0, 0], ["Cu", "2h", 0.5, 0.5, 0.2477], ["Zn", "1b", 0, 0, 0.5]], "relaxed_in": "r²SCAN", "starting_structure": "a guess, made by putting other elements into another crystal's structure, and relaxing or resizing it with learned potentials"}, "values": {"unscreened_plasma_energy_of_free_electrons_eV": 3.47, "least_unscreened_plasma_energy_over_polarisations_eV": 2.79, "polarisation_of_plasmon_and_onset": "across c", "lowest_plasmon_eV": 15.65, "interband_onset_eV": null, "reflectance_percent": {"450 nm": 61, "550 nm": 57, "633 nm": 56, "650 nm": 57}, "permittivity_at_633_nm": {"ε1": -0.35, "ε2": 22}, "dip_in_reflectance": {"wavelength_nm": 610, "reflectance_percent": 55}, "interband_ε2": {"0.5 eV": 58, "0.75 eV": 48, "1 eV": 40, "1.25 eV": 35, "1.5 eV": 30, "2 eV": 21, "3 eV": 13, "5 eV": 9.4}, "plasmonic_quality_−ε1/ε2_at_633_nm": 0.02, "colour_CIELAB": {"L*": 80, "a*": -1, "b*": -3, "C*": 3}, "sunlight_absorbed_by_an_opaque_piece_percent": 39, "daylight_through_a_10_nm_film_percent": 19, "width_of_hyperbolic_range_eV": 0.0, "absorption_of_a_small_sphere_in_water_um2_per_um3": {"400 to 700 nm": 14, "700 to 1350 nm": 4.6}, "mean_interband_ε2_from_800_to_2500_nm": 41}, "ground_state": {"method": "r²SCAN", "program": "dft", "energy_above_hull_meV_per_atom": 6, "magnetic_order": "none"}, "notes_on_the_results": {"notes": ["The free electrons' plasma energy is 3.47 eV (3.8 across c and 2.8 along c). The plasmon is given for light polarised across c, where the crystal conducts best. That polarisation's ε₁ first rises through zero at 1.46 eV, but with an ε₂ of 25 that is too damped to count as a plasmon. The lowest zero that is sharp, or has little loss, is the plasmon at 15.65 eV.", "Up to 8 eV, the mean ε₂ of the transitions between bands has a local peak of 5.1 at 7.4 eV. For light polarised across c, the ε₂ of the transitions between bands is already over 1 at 0.3 eV, the lowest energy that is looked at, so no onset is given. A clear window, in which it stays under 1 just above the plasmon, is looked for only where the plasmon lies under 5 eV.", "At 633 nm, by axis, ε is 4.3 + 20i across c and −9.7 + 24i along c. Depending on the polarisation, it reflects 51% across c and 65% along c, a contrast of 14 points.", "The absorption of a small sphere of it in water has no strong, clear peak between 0.5 and 5 eV, but rises to 55 μm² per μm³ by 5 eV. The sphere's plasmon needs ε₁ near −3.5 and a small ε₂.", "From 1.46 eV to 2.41 eV, ε₁ is negative for one polarisation and positive for another, and that is the widest of several such stretches. But to count as hyperbolic it has to be larger in size than ε₂ in both, and no such range is 0.05 eV wide. Within that stretch it comes nearest at 2.04 eV, where ε is 5.8 + 22i across c and −8.4 + 22i along c."]}, "run_times": {"this_property": ["r²SCAN single point with independent-particle optics (12 atoms, 242 k-points, 193 bands, k·p interpolation between the k-points): 2.6 min on 4 vCPUs (AMD EPYC)."]}}